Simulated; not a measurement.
{"formula": "ZnCoGeO4", "space_group": "Cmcm", "property": "relaxed structure and formation energy", "method": {"name": "r²SCAN+U (U = 2.3 eV on Co)", "program": "dft", "known_error": "On oxides and halides with a U in our tests, it missed measured formation enthalpies by 0.03 eV per atom and volumes by 1% on average. Its competing phases and elements may have used any of our builds. Put on one zero, their energies agreed within 0.13 meV per atom in nine of ten, but about one magnetic run in fifty ended in another state."}, "notes": ["A learned potential took the relaxation's first steps, and DFT finished it. No distortion of lower symmetry was looked for, except any that an order of spins or orbitals brings, so the crystal may be unstable against one.", "The hull is built from a list of measured and predicted phases of these elements, in the same method. Most of those were relaxed by a learned potential and then loosely by DFT, which in a few left the potential's cell as it was.", "The energies of the metals with a U, and of O₂, F₂ and Cl₂, each have a shift that is fitted to measured formation enthalpies.", "A label such as O1 counts that element's sites, in the structure's order.", "The formation energy is relative to hcp Zn, Co's fitted energy, diamond Ge and O₂'s fitted energy.", "Its gap is called direct or indirect in the zone of the magnetic cell, which is twice as large as the crystal's primitive cell and folds its bands.", "In our tests on oxides, the gap in r²SCAN with a U missed measured ones by 0.5 eV on average, and was about as often too wide as too narrow.", "r²SCAN+U can choose the wrong magnetic order, or give one to a crystal that really has none."], "caution": "Some of these results are doubtful; see the notes after them.", "values": {"formation_energy_eV_per_atom": -1.666, "energy_above_hull_meV_per_atom": 66, "band_gap_eV": 1.94, "gap_is_direct": false, "least_direct_gap_eV": 2.06, "density_g_per_cm3": 5.61, "volume_Å3_per_atom": 11.04, "magnetic_order": "antiferromagnetic", "kind_of_order_is_decided_in_this_method": true, "net_moment_μB_per_formula_unit": 0.0, "dimensions_of_bonding": 3, "is_polar": false, "nearest_neighbours_Å": {"Ge–O": 1.74, "Zn–O": 1.91, "Co–O": 2.06}, "neighbours": {"Zn": "4 O (2 at 1.91 and 2 at 2.07 Å) [ZnO₄, with angles of 81, 111 and 123°]", "Co": "6 O (2 at 2.06 and 4 at 2.16 Å) [CoO₆ octahedron]", "Ge": "4 O (2 at 1.74 and 2 at 1.79 Å) [GeO₄ tetrahedron, angles 97 to 113°]", "O1": "1 Ge at 1.74 Å, 1 Zn at 1.91 Å and 1 Co at 2.06 Å", "O2": "1 Ge at 1.79 Å, 1 Zn at 2.07 Å and 2 Co at 2.16 Å"}, "shortest_distances_of_other_pairs_Å": {"Zn–Ge": 2.76, "Co–Co": 3.1, "Zn–Co": 3.34, "Co–Ge": 3.44}, "lowest_mixture_of_other_formulas": [{"formula": "Co2GeO4", "space_group": "Fd-3m", "share_of_atoms": 0.5, "formation_energy_eV_per_atom": -1.586, "structure_is_from": "the Materials Project"}, {"formula": "Zn2GeO4", "space_group": "P4_122", "share_of_atoms": 0.5, "formation_energy_eV_per_atom": -1.838, "structure_is_from": "Alexandria"}], "energy_above_that_mixture_meV_per_atom": 46}, "structure": {"cell": {"a": 5.676, "b": 8.795, "c": 6.194}, "sites": [["Zn", "4c", 0, 0.337, 0.25], ["Co", "4a", 0, 0, 0], ["Ge", "4c", 0, 0.6507, 0.25], ["O", "8f", 0, 0.2338, 0.5213], ["O", "8g", 0.2361, 0.5158, 0.25]], "relaxed_in": "r²SCAN+U (U = 2.3 eV on Co)", "before_relaxation": {"source": "a calculated one from the Alexandria database", "space_group": "Cmcm", "cell": {"a": 5.749, "b": 8.878, "c": 6.271}, "sites": [["Zn", "4c", 0, 0.3376, 0.25], ["Co", "4a", 0, 0, 0], ["Ge", "4c", 0, 0.6517, 0.25], ["O", "8f", 0, 0.2318, 0.5215], ["O", "8g", 0.2366, 0.5165, 0.25]]}}, "notes_on_the_results": {"notes": ["Through its 4 O, Zn shares an edge with 1 Ge, and corners with 6 Co and 2 Ge. Through its 6 O, Co shares edges with 2 Co, and corners with 6 Zn and 6 Ge. Through its 4 O, Ge shares an edge with 1 Zn, and corners with 2 Zn and 6 Co.", "The crystal lies 66 meV per atom above another structure of this formula, one from OQMD in space group P4_122. That structure has a formation energy of −1.733 eV per atom and 10.4 Å³ per atom, and is listed with 28 atoms in its primitive cell. On its own mesh of k-points, that structure's gap is 2.0 eV in r²SCAN+U (a full calculation may find another magnetic order, and a gap that differs by about 1 eV).", "The Zn₂GeO₄ in the mixture lies 8 meV per atom below a measured form, which is in space group R-3 (COD 9014631).", "Occupations of the d shells' natural orbitals, out of 1 for each spin, with U = 2.3 eV on Co: Co, majority 1.00 × 3, 0.99 × 2 and minority 1.00, 0.99, 0.11, 0.10, 0.04.", "The electrons with a U may settle in several states, and this is the lowest that a search found in this cell. The orbitals with a U have less symmetry than the starting structure, and the atoms were free to follow."]}, "run_times": {"relaxation_and_ground_state": ["The learned potential PET-OMat, first guess at the structure, which DFT may not use (14 atoms): 19 s on 4 vCPUs (AMD EPYC).", "r²SCAN+U single point, 14 runs: from 10 s (14 atoms, 60 k-points, light settings) to 42 s (14 atoms, 60 k-points, spin-polarised) on 4 vCPUs (Intel Xeon), summing to 6.4 min.", "r²SCAN+U single point, 8 runs (28 atoms, spin-polarised): from 10 s (36 k-points, light settings) to 39 s (126 k-points) on 16 vCPUs (Intel Xeon), summing to 2.4 min.", "r²SCAN+U search for the lowest filling of the orbitals, 3 runs (spin-polarised, light settings): from 46 s (28 atoms, 12 k-points) to 6.3 min (14 atoms, 20 k-points) on 4 vCPUs (Intel Xeon), summing to 12 min.", "r²SCAN+U relaxation, 5 runs (14 atoms, spin-polarised): from 12 s (60 k-points, 2 steps) to 36 s (60 k-points, 4 steps) on 16 vCPUs (Intel Xeon), summing to 2.0 min.", "r²SCAN+U single point with band energies, 2 runs (28 atoms, 126 k-points, spin-polarised): 47 s (bands at 20 k-points) and 49 s (bands at 94 k-points) on 16 vCPUs (Intel Xeon).", "Together these used 2.8 vCPU-hours."]}}